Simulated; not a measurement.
{"formula": "Ni3Zn2B", "space_group": "C2/m", "property": "relaxed structure and formation energy", "method": {"name": "r²SCAN", "program": "dft", "known_error": "On alloys and other crystals with few anions or none in our tests, it missed measured formation enthalpies by 0.05 eV per atom and volumes by 1.5% on average. Its competing phases and elements may have used any of our builds. Put on one zero, their energies agreed within 0.13 meV per atom in nine of ten, but about one magnetic run in fifty ended in another state."}, "notes": ["A learned potential took the relaxation's first steps, and DFT finished it. No distortion of lower symmetry was looked for, except any that an order of spins or orbitals brings, so the crystal may be unstable against one.", "The hull is built from a list of measured and predicted phases of these elements, in the same method. Most of those were relaxed by a learned potential and then loosely by DFT, which in a few left the potential's cell as it was.", "In our tests the cohesive energies of 22 transition metals missed by 0.4 eV per atom on average, and a compound carries its elements' errors in proportion.", "The states at the Fermi level are averaged over about 0.1 eV.", "A label such as Ni1 counts that element's sites, in the structure's order.", "Our list of phases has no other structure of this formula, so none was compared."], "values": {"formation_energy_eV_per_atom": -0.283, "energy_above_hull_meV_per_atom": 0, "cohesive_energy_eV_per_atom": 4.13, "band_gap_eV": 0.0, "states_at_fermi_level_per_eV_per_atom": 0.42, "unenhanced_sommerfeld_coefficient_mJ_per_K2_per_mol_of_atoms": 0.99, "density_g_per_cm3": 8.46, "volume_Å3_per_atom": 10.39, "magnetic_order": "none", "dimensions_of_bonding": 3, "is_polar": false, "nearest_neighbours_Å": {"Ni–B": 2.03, "Ni–Zn": 2.5}, "neighbours": {"Ni1": "2 B at 2.05 Å (79° apart), 5 Ni (1 at 2.50, 1 at 2.53 and 3 at 2.61 Å) and 6 Zn (2 at 2.51, 2 at 2.55 and 2 at 2.59 Å)", "Ni2": "2 B at 2.04 Å (79° apart), 6 Zn (2 at 2.54, 2 at 2.57 and 2 at 2.63 Å) and 5 Ni (2 at 2.59 and 3 at 2.61 Å)", "Ni3": "3 B (2 at 2.03 and 1 at 2.12 Å), 7 Ni at 2.48 to 2.61 Å and 3 Zn (1 at 2.50 and 2 at 2.53 Å)", "Zn1": "7 Ni at 2.50 to 2.55 Å, 5 Zn (1 at 2.57, 2 at 2.61 and 2 at 2.68 Å) and 1 B at 2.71 Å", "Zn2": "8 Ni at 2.51 to 2.63 Å, 4 Zn (1 at 2.57, 1 at 2.58 and 2 at 2.61 Å) and 1 B at 2.64 Å", "B": "7 Ni at 2.03 to 2.12 Å and 2 Zn at 2.64 and 2.71 Å"}, "lowest_mixture_of_other_formulas": [{"formula": "Ni2ZnB", "space_group": "C2/m", "share_of_atoms": 0.667, "formation_energy_eV_per_atom": -0.285, "structure_is_from": "OQMD"}, {"formula": "NiZn", "space_group": "P4/mmm", "share_of_atoms": 0.333, "formation_energy_eV_per_atom": -0.254, "structure_is_from": "the Materials Project"}], "energy_above_that_mixture_meV_per_atom": -8}, "structure": {"cell": {"a": 16.756, "b": 2.606, "c": 6.128, "beta": 111.31}, "sites": [["Ni", "4i", 0.0793, 0, 0.1092], ["Ni", "4i", 0.1164, 0, 0.5608], ["Ni", "4i", 0.2402, 0, 0.32], ["Zn", "4i", 0.3247, 0, 0.0576], ["Zn", "4i", 0.4877, 0, 0.2797], ["B", "4i", 0.3468, 0, 0.6413]], "relaxed_in": "r²SCAN", "before_relaxation": {"source": "a calculated one from the Open Quantum Materials Database", "space_group": "C2/m", "cell": {"a": 16.995, "b": 2.644, "c": 6.207, "beta": 111.34}, "sites": [["Ni", "4i", 0.0795, 0, 0.1106], ["Ni", "4i", 0.1169, 0, 0.5598], ["Ni", "4i", 0.2398, 0, 0.3205], ["Zn", "4i", 0.3246, 0, 0.0581], ["Zn", "4i", 0.4873, 0, 0.2794], ["B", "4i", 0.3464, 0, 0.641]]}}, "notes_on_the_results": {"notes": ["The formation energy is relative to ferromagnetic fcc Ni, hcp Zn and α-rhombohedral B.", "The relaxed crystal is itself among the listed phases, one from OQMD.", "No lower state came from starting with parallel spins."]}, "run_times": {"relaxation_and_ground_state": ["The learned potential PET-OMat, first guess at the structure, which DFT may not use (12 atoms): 9 s on 4 vCPUs (AMD EPYC).", "r²SCAN single point, 2 runs (12 atoms): 17 s (300 k-points, light settings) and 18 s (80 k-points, spin-polarised) on 4 vCPUs (AMD EPYC).", "r²SCAN single point, 3 runs (12 atoms): from 11 s (300 k-points, spin-polarised, light settings) to 16 s (784 k-points) on 16 vCPUs (AMD EPYC), summing to 38 s.", "r²SCAN relaxation, 2 runs (12 atoms): 15 s (400 k-points, 6 steps) and 26 s (784 k-points, 5 steps) on 16 vCPUs (AMD EPYC).", "r²SCAN single point with band energies (12 atoms, 405 k-points, bands at 528 k-points): 18 s on 16 vCPUs (AMD EPYC).", "Together these used 29 vCPU-minutes."]}}